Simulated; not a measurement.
{"formula": "LiBaInSb2", "space_group": "I-4m2", "property": "relaxed structure and formation energy", "method": {"name": "r²SCAN+rVV10", "program": "dft"}, "notes": ["A learned potential took the relaxation's first steps, and DFT finished it. No distortion of lower symmetry was looked for, except any that an order of spins or orbitals brings, so the crystal may be unstable against one.", "The values with spin–orbit coupling rest on a further run, with no atom moved. All the others leave it out.", "The hull is built from a list of measured and predicted phases of these elements, in the same method. Most of those were relaxed by a learned potential and then loosely by DFT, which in a few left the potential's cell as it was.", "The formation energy is relative to bcc Li, bcc Ba, fcc In and rhombohedral Sb.", "Its two gaps alone don't show whether spin–orbit coupling has inverted the bands.", "With spin–orbit coupling a gap in r²SCAN+rVV10 is usually too narrow, unless the bands are inverted, so it needn't be nearer the real one than the gap without."], "caution": "Some of these results are doubtful; see the notes after them.", "structure": {"cell": {"a": 4.496, "c": 14.719}, "sites": [["Li", "2a", 0, 0, 0], ["Ba", "2c", 0, 0.5, 0.25], ["In", "2b", 0, 0, 0.5], ["Sb", "4f", 0, 0.5, 0.6224]], "relaxed_in": "r²SCAN+rVV10", "before_relaxation": {"source": "a guess, made by putting other elements into another crystal's structure, and relaxing or resizing it with learned potentials", "space_group": "I-4m2", "cell": {"a": 4.496, "c": 14.835}, "sites": [["Li", "2a", 0, 0, 0], ["Ba", "2c", 0, 0.5, 0.25], ["In", "2b", 0, 0, 0.5], ["Sb", "4f", 0, 0.5, 0.6225]]}}, "values": {"formation_energy_eV_per_atom": -0.83, "energy_above_hull_meV_per_atom": 0, "cohesive_energy_eV_per_atom": 3.25, "band_gap_eV": 0.31, "gap_is_direct": false, "least_direct_gap_eV": 0.42, "density_g_per_cm3": 5.61, "volume_Å3_per_atom": 29.75, "magnetic_order": "none", "formation_energy_with_spin_orbit_eV_per_atom": -0.831, "band_gap_with_spin_orbit_eV": 0.18, "least_direct_gap_with_spin_orbit_eV": 0.31, "dimensions_of_bonding": 3, "is_polar": false, "nearest_neighbours_Å": {"In–Sb": 2.88, "Li–Sb": 2.88, "Ba–Sb": 3.69}, "neighbours": {"Li": "4 Sb at 2.88 Å and 4 In at 3.18 Å", "Ba": "8 Sb at 3.69 Å [cube]", "In": "4 Sb at 2.88 Å and 4 Li at 3.18 Å", "Sb": "2 Li at 2.88 Å, 2 In at 2.88 Å and 4 Ba at 3.69 Å"}, "shortest_distances_of_other_pairs_Å": {"Sb–Sb": 3.76}, "lowest_mixture_of_other_formulas": [{"formula": "BaIn2Sb2", "space_group": "R-3m", "share_of_atoms": 0.5, "formation_energy_eV_per_atom": -0.659, "structure_is_from": "OQMD"}, {"formula": "Li2BaSb2", "space_group": "I4/mmm", "share_of_atoms": 0.5, "formation_energy_eV_per_atom": -0.953, "structure_is_from": "OQMD"}], "energy_above_that_mixture_meV_per_atom": -24}, "notes_on_the_results": {"notes": ["With a gap as narrow as this crystal's, r²SCAN+rVV10 can put the wrong valley lowest, as it does in Ge.", "An estimate puts this formula's other structure higher. It rests on a stored DFT result in the DFT code's r²SCAN, shifted by a fit to the scale of the DFT code's r²SCAN+rVV10. Only the shift depends on a structure that a learned potential relaxed. The nearest is in space group P2/m, and is estimated to lie about 5 meV per atom higher.", "The relaxed crystal is itself among the listed phases, one built by analogy with a form of LiBaInBi₂.", "No moments survive from a start with parallel spins.", "The band gap is indirect, from Γ to a point near k = (0.39, 0, 1). The least direct gap lies at Γ. Here k is in the reciprocal axes of the conventional cell.", "In r²SCAN+rVV10, a gap as narrow as this crystal's is often half the real one, or less."], "on_the_method": {"known_error": "On compounds with a large volume per atom in our tests, it missed measured formation enthalpies by 0.06 eV per atom and volumes by 1.7% on average. Its competing phases and elements may have used any of our builds. Put on one zero, their energies agreed within 0.13 meV per atom in nine of ten, but about one magnetic run in fifty ended in another state."}}, "run_times": {"relaxation_and_ground_state": ["The learned potential PET-MAD, first guess at the structure, which DFT may not use (5 atoms): 17 s on 4 vCPUs (AMD EPYC).", "r²SCAN+rVV10 single point, 5 runs (5 atoms): from 5 s (72 k-points, light settings) to 10 s (75 k-points, spin-polarised) on 4 vCPUs, summing to 36 s.", "r²SCAN+rVV10 relaxation (5 atoms, 147 k-points, 5 steps): 12 s on 4 vCPUs (Intel Xeon).", "r²SCAN+rVV10 single point with band energies, 2 runs (5 atoms, 147 k-points): 9 s (bands at 16 k-points) and 14 s (bands at 88 k-points) on 4 vCPUs (Intel Xeon).", "r²SCAN+rVV10+SOC single point with band energies (5 atoms, 72 k-points, bands at 8 k-points): 13 s on 4 vCPUs (Intel Xeon).", "r²SCAN+rVV10+SOC single point with band energies (5 atoms, 72 k-points, with a search for the band edges over many further k-points): 11 s on 16 vCPUs (AMD EPYC).", "Together these used 9.7 vCPU-minutes."]}}